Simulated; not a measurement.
{"formula": "Sn3SeS3", "space_group": "P2_1/m", "property": "plasma frequency and Fermi velocity", "method": {"name": "r²SCAN+rVV10", "program": "The DFT code and BoltzTraP2 26.3.1", "known_error": "In our tests on 28 metals, its plasma frequencies missed the measured ones by 13% in the median and were mostly too high, most of all in the magnets Fe and FeSn, at 1.7 and 2.6 times the measured."}, "notes": ["BoltzTraP2 interpolated the bands from 8771 irreducible k-points. The sums over the Fermi surface are at 300 K, without spin–orbit coupling. The plasma frequency is Drude's, unscreened. All electrons are taken to have one mean free path λ, which isn't calculated. Correlations that make electrons heavier are left out."], "caution": "Some of these results are doubtful; see the notes after them.", "structure": {"cell": {"a": 9.142, "b": 3.786, "c": 10.773, "beta": 101.72}, "sites": [["Sn", "2e", 0.0626, 0.25, 0.139], ["Sn", "2e", 0.6537, 0.25, 0.6153], ["Sn", "2e", 0.6344, 0.25, 0.1332], ["Se", "2e", 0.7164, 0.25, 0.8657], ["S", "2e", 0.1806, 0.25, 0.7977], ["S", "2e", 0.1585, 0.25, 0.3907], ["S", "2e", 0.5499, 0.25, 0.3775]], "relaxed_in": "r²SCAN+rVV10", "starting_structure": "a calculated one from the Alexandria database"}, "values": {"plasma_frequency_eV": 0.32, "rms_fermi_velocity_1e5_m_per_s": 2.47, "resistivity_times_mean_free_path_1e-16_ohm_m2": null, "lowest_plasma_frequency_eV": 0.17, "highest_plasma_frequency_eV": 0.44, "resistivity_times_mean_free_path_along_best_axis_1e-16_ohm_m2": 665, "resistivity_times_mean_free_path_along_worst_axis_1e-16_ohm_m2": null}, "ground_state": {"method": "r²SCAN+rVV10", "program": "dft", "energy_above_hull_meV_per_atom": 84, "magnetic_order": "none"}, "notes_on_the_results": {"notes": ["The plasma frequency is 0.44 eV at 4° from a, 0.29 along b and 0.17 at 4° from the normal to the ab plane, with a root mean square of 0.32. On their own k-mesh, these sums have 0.017 states per eV and atom at the Fermi level.", "The resistivity times λ is 665 × 10⁻¹⁶ Ω m² at 3° from a, 1500 along b and 4300 at 3° from the normal to the ab plane, with a harmonic mean of 1200. A product of over 999 isn't given as a value, since it is only rough, and the k-mesh's noise can make it far too low.", "A plasma frequency under 0.2 eV may be mostly the k-mesh's noise.", "In this method it has few carriers, whose number rests on a slight overlap of the bands, so these figures are only rough.", "The remaining notes are on the crystal's structure and ground state.", "The crystal's relaxation moved far from the starting structure.", "The ground state's bands, in r²SCAN+rVV10, touch or overlap only slightly, and that functional can close a real gap."]}, "run_times": {"this_property": ["r²SCAN+rVV10 single point with band energies, 17 runs (14 atoms, 120 k-points): from 12 s (bands at 61 k-points) to 82 s (bands at 1,584 k-points) on 16 vCPUs (AMD EPYC), summing to 14 min.", "BoltzTraP2, band interpolation and Boltzmann transport, 4 runs (14 atoms, 3 bands): from 3 s (61 irreducible k-points) to 9 s (1,200 irreducible k-points) on 4 vCPUs (AMD EPYC), summing to 19 s.", "BoltzTraP2, band interpolation and Boltzmann transport, 2 runs (14 atoms, 3 bands): 23 s (3,168 irreducible k-points) and 3.2 min (8,771 irreducible k-points) on 32 vCPUs (Intel Xeon).", "Together these used 5.7 vCPU-hours."]}}